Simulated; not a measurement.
{"formula": "AsTe2", "space_group": "Pnma", "property": "electric field gradients and quadrupole couplings", "method": {"name": "r²SCAN+rVV10", "program": "dft", "known_error": "In our tests on 74 crystals, 83 quadrupole couplings of various elements lay typically 10% from the measured ones, and within 25% four times in five, though small ones can be far off."}, "notes": ["The gradients are for atoms at rest. Vzz is the tensor's principal value of largest size. A coupling is the size of eQVzz/h, for the isotope's tabulated quadrupole moment Q (Stone, IAEA, INDC(NDS)-0833, 2021). A site's number counts its element's sites in the structure's order.", "Spin–orbit coupling is left out, which can move the gradients at and beside Te. In our tests it moved some heavy elements' by next to nothing, and Bi's in Bi₂Se₃ by over half."], "caution": "Some of these results are doubtful; see the notes after them.", "structure": {"cell": {"a": 8.351, "b": 4.165, "c": 10.046}, "sites": [["As", "4c", 0.1619, 0.25, 0.0888], ["Te", "4c", 0.0625, 0.25, 0.8439], ["Te", "4c", 0.127, 0.25, 0.462]], "relaxed_in": "r²SCAN+rVV10", "starting_structure": "a calculated one from the Alexandria database"}, "values": {"sites": {"As": {"Vzz_1e21_V_per_m2": -7.76, "asymmetry": 0.21, "Vzz_axis": "at 38° to its shortest bond (to Te)", "isotope": "75As", "quadrupole_coupling_size_MHz": 58.4, "highest_NQR_line_MHz": 29.4}, "Te1": {"Vzz_1e21_V_per_m2": 24.9, "asymmetry": 0.45}, "Te2": {"Vzz_1e21_V_per_m2": -47.3, "asymmetry": 0.05}}}, "ground_state": {"method": "r²SCAN+rVV10", "program": "dft", "energy_above_hull_meV_per_atom": 95, "magnetic_order": "none"}, "notes_on_the_results": {"notes": ["By Löwdin's projections, As's p orbital along the axis of Vzz holds 1.09 electrons, and the two across it 1.01 each on average. These counts move charge from anions to cations, so they compare only between sites with like neighbours, and to about 0.03 electron. In our tests an imbalance of under 0.2 electron followed the gradient poorly.", "At Te1 and Te2, a coarser mesh of k-points may change the gradient by up to a quarter, or by 0.04 × 10²¹ V/m² where it is small.", "The remaining notes are on the crystal's structure and ground state.", "Another structure of this formula, one built by analogy with a form of AsS₂, in space group P2_1, whose strongest bonds, judged by their lengths, form chains, lies 47 meV per atom below the crystal."]}, "run_times": {"this_property": ["r²SCAN+rVV10 single point with electric field gradients, 2 runs (12 atoms): 21 s (270 k-points) and 37 s (540 k-points) on 16 vCPUs (Intel Xeon).", "r²SCAN+rVV10 single point (12 atoms, 280 k-points): 27 s on 16 vCPUs (Intel Xeon).", "Together these used 23 vCPU-minutes."]}}